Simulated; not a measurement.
{"formula": "YRhPtSi2", "space_group": "I-4m2", "property": "electric field gradients and quadrupole couplings", "method": {"name": "r²SCAN", "program": "dft", "known_error": "These runs use's own PAW data, which differ from the ground state's."}, "notes": ["The gradients are for atoms at rest. Vzz is the tensor's principal value of largest size.", "Spin–orbit coupling is left out, which can move the gradients at and beside Pt. In our tests it moved some heavy elements' by next to nothing, and Bi's in Bi₂Se₃ by over half.", "We haven't compared a gradient at Pt with measurement, so the known error doesn't cover it."], "caution": "Some of these results are doubtful; see the notes after them.", "values": {"sites": {"Y": {"Vzz_1e21_V_per_m2": -0.63, "asymmetry": 0.0}, "Rh": {"Vzz_1e21_V_per_m2": -2.3, "asymmetry": 0.0}, "Pt": {"Vzz_1e21_V_per_m2": -0.65, "asymmetry": 0.0, "Vzz_axis": "along c"}, "Si": {"Vzz_1e21_V_per_m2": -0.56, "asymmetry": 0.11}}}, "structure": {"cell": {"a": 4.042, "c": 10.083}, "sites": [["Y", "2a", 0, 0, 0], ["Rh", "2c", 0, 0.5, 0.25], ["Pt", "2d", 0, 0.5, 0.75], ["Si", "4e", 0, 0, 0.3835]], "relaxed_in": "r²SCAN", "starting_structure": "a calculated one from the Alexandria database"}, "ground_state": {"method": "r²SCAN", "program": "dft", "energy_above_hull_meV_per_atom": 48, "magnetic_order": "none"}, "notes_on_the_results": {"notes": ["By Löwdin's projections in the DFT code, Pt's d orbitals hold 8.94 electrons, and dxy + dx²−y² − (dxz + dyz)/2 − dz² is −0.03, with z along the axis of Vzz. These counts move charge from anions to cations, so they compare only between sites with like neighbours, and to about 0.03 electron. A positive imbalance makes Vzz more positive, but uneven p orbitals, which aren't counted, often outweigh it.", "The gradient at Pt is what is left of large parts that cancel.", "At Y, Rh and Si, a coarser mesh of k-points may change the gradient by up to a quarter, or by 0.04 × 10²¹ V/m² where it is small.", "The remaining notes are on the crystal's structure and ground state.", "The crystal lies 48 meV per atom above another structure of this formula, one built by analogy with a form of YIrPtSi₂, in space group P4/nmm."]}, "run_times": {"this_property": ["r²SCAN single point with electric field gradients (5 atoms, 4,800 k-points): 43 s on 4 vCPUs (Intel Xeon).", "r²SCAN single point with electric field gradients on a coarser k-mesh as a check (5 atoms, 2,304 k-points): 25 s on 4 vCPUs (Intel Xeon).", "r²SCAN single point (5 atoms, 1,125 k-points): 12 s on 4 vCPUs (AMD EPYC).", "Together these used 5.3 vCPU-minutes."]}}